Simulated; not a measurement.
{"formula": "CsRb3Zn2Pb2", "space_group": "Pm", "property": "relaxed structure and formation energy", "method": {"name": "r²SCAN", "program": "our DFT code", "known_error": "On alloys and other crystals with few anions or none in our tests, it missed measured formation enthalpies by 0.05 eV per atom and volumes by 1.5% on average. Its competing phases and elements may have used any of our builds. Put on one zero, their energies agreed within 0.13 meV per atom in nine of ten, but about one magnetic run in fifty ended in another state."}, "notes": ["A learned potential took the relaxation's first steps, and DFT finished it. No distortion of lower symmetry was looked for, except any that an order of spins or orbitals brings, so the crystal may be unstable against one.", "The values with spin–orbit coupling rest on a further run, with no atom moved. All the others leave it out. In our tests on six compounds, our DFT code and VASP differed by 0.01 eV per atom on average in the coupling's effect on the formation energy.", "The hull is built from a list of measured and predicted phases of these elements, in the same method. Most of those were relaxed by a learned potential and then loosely by DFT, which in a few left the potential's cell as it was.", "Without spin–orbit coupling, which lowers free atoms of Tl, Pb, Bi and Po, the cohesive energy is too high.", "A label such as Rb1 counts that element's sites, in the structure's order.", "The formation energy is relative to bcc Cs, bcc Rb, hcp Zn and fcc Pb.", "Our list of phases has no other structure of this formula, so none was compared.", "Without spin–orbit coupling, the gap in r²SCAN of a compound of Pb, Bi or Po can be far wider than the real one, as it is in PbTe and Bi₂Te₃."], "caution": "Some of these results are doubtful; see the notes after them.", "values": {"formation_energy_eV_per_atom": -0.208, "energy_above_hull_meV_per_atom": 8, "cohesive_energy_eV_per_atom": 1.65, "band_gap_eV": 0.52, "gap_is_direct": false, "least_direct_gap_eV": 0.56, "density_g_per_cm3": 4.64, "volume_Å3_per_atom": 41.83, "magnetic_order": "none", "formation_energy_with_spin_orbit_eV_per_atom": -0.219, "band_gap_with_spin_orbit_eV": 0.5, "least_direct_gap_with_spin_orbit_eV": 0.64, "dimensions_of_bonding": 3, "is_polar": true, "nearest_neighbours_Å": {"Zn–Pb": 2.65, "Rb–Zn": 3.82, "Cs–Zn": 3.88}, "neighbours": {"Cs": "4 Zn (2 at 3.88 and 2 at 4.23 Å), 7 Rb at 3.89 to 4.76 Å and 4 Pb (1 at 4.03, 1 at 4.05 and 2 at 4.16 Å)", "Rb1": "2 Zn at 3.85 Å, 4 Pb (1 at 3.89, 1 at 3.90 and 2 at 3.95 Å), 3 Cs (1 at 3.89, 1 at 4.43 and 1 at 4.76 Å) and 4 Rb (2 at 4.31 and 2 at 4.35 Å) [2 more Zn at 4.69 Å]", "Rb2": "4 Zn (2 at 3.82 and 2 at 4.29 Å), 5 Rb at 3.90 to 4.77 Å, 4 Pb (1 at 3.99, 1 at 4.08 and 2 at 4.18 Å) and 2 Cs at 4.19 Å", "Rb3": "2 Zn at 3.85 Å, 5 Rb at 3.90 to 4.77 Å, 4 Pb (1 at 3.91, 2 at 3.92 and 1 at 3.93 Å) and 2 Cs at 4.35 Å [2 more Zn at 4.65 Å]", "Zn": "2 Pb at 2.65 Å (177° apart), 2 Zn at 3.44 Å, 4 Rb (1 at 3.82, 2 at 3.85 and 1 at 4.29 Å) and 2 Cs at 3.88 and 4.23 Å", "Pb1 and Pb2": "2 Zn at 2.65 Å (81° apart), 6 Rb at 3.89 to 4.18 Å and 2 Cs at 4.03 to 4.16 Å"}, "lowest_mixture_of_other_formulas": [{"formula": "RbZn13", "space_group": "Fm-3c", "share_of_atoms": 0.269, "formation_energy_eV_per_atom": -0.082, "structure_is_from": "the Materials Project"}, {"formula": "CsPb", "space_group": "I4_1/acd", "share_of_atoms": 0.25, "formation_energy_eV_per_atom": -0.406, "structure_is_by_analogy": true}, {"formula": "RbPb", "space_group": "I4_1/acd", "share_of_atoms": 0.25, "formation_energy_eV_per_atom": -0.366, "structure_is_from": "the Materials Project"}, {"formula": "Rb", "share_of_atoms": 0.231}], "energy_above_that_mixture_meV_per_atom": 8}, "structure": {"cell": {"a": 6.959, "b": 6.887, "c": 7.394, "beta": 109.23}, "sites": [["Cs", "1a", 0, 0, 0], ["Rb", "1a", 0.3393, 0, 0.6741], ["Rb", "1b", 0.0487, 0.5, 0.335], ["Rb", "1b", 0.7073, 0.5, 0.6605], ["Zn", "2c", 0.5297, 0.2501, 0.1677], ["Pb", "1a", 0.7513, 0, 0.4246], ["Pb", "1b", 0.2957, 0.5, 0.9183]], "relaxed_in": "r²SCAN", "before_relaxation": {"source": "a calculated one from the Open Quantum Materials Database", "space_group": "Pm", "cell": {"a": 7.159, "b": 6.957, "c": 7.274, "beta": 108.51}, "sites": [["Cs", "1a", 0, 0, 0], ["Rb", "1a", 0.3369, 0, 0.6647], ["Rb", "1b", 0.024, 0.5, 0.3477], ["Rb", "1b", 0.6845, 0.5, 0.6794], ["Zn", "2c", 0.5158, 0.25, 0.1716], ["Pb", "1a", 0.7505, 0, 0.4259], ["Pb", "1b", 0.2699, 0.5, 0.9269]]}}, "notes_on_the_results": {"notes": ["With a gap as narrow as this crystal's, r²SCAN can put the wrong valley lowest, as it does in Ge.", "No moments survive from a start with parallel spins.", "The band gap is indirect, from a point near k = (0.34, 0, −0.54) to Γ. The least direct gap lies at Γ. Here k is in the reciprocal axes of the conventional cell.", "Spin–orbit coupling changes the gap by at most a third, and on average narrows the direct gaps by under a third of the least one, so the bands are taken not to be inverted by it."]}, "run_times": {"relaxation_and_ground_state": ["The learned potential PET-MAD, first guess at the structure, which DFT may not use (8 atoms): 11 s on 4 vCPUs (Intel Xeon).", "Our DFT code, r²SCAN single point, 3 runs (8 atoms): from 13 s (36 k-points) to 25 s (128 k-points) on 4 vCPUs (Intel Xeon), summing to 63 s.", "Our DFT code, r²SCAN relaxation, 2 runs (8 atoms): 20 s (64 k-points, 7 steps) and 21 s (120 k-points, 4 steps) on 16 vCPUs (Intel Xeon).", "Our DFT code, r²SCAN single point with band energies (8 atoms, 72 k-points, bands at 133 k-points): 24 s on 16 vCPUs (Intel Xeon).", "Our DFT code, r²SCAN single point with band energies, 2 runs (8 atoms, 72 k-points): 15 s (bands at 11 k-points) and 27 s (bands at 16 k-points) on 4 vCPUs (Intel Xeon).", "Our DFT code, r²SCAN+SOC single point with band energies, 2 runs (8 atoms, 36 k-points): 16 s (bands at 13 k-points) and 16 s (with a search for the band edges over many further k-points) on 16 vCPUs (Intel Xeon).", "Together these used 34 vCPU-minutes."]}}